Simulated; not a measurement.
{"subject": "Segregation of N to the coincidence interface of Ru(0001) with two sheets of graphene", "series": ["Guests at the coincidence interface of Ru(0001) with two sheets of graphene, in which the guest changes", "N at the interfaces of Ru (hcp), in which the other material or the faces that meet changes"], "method": "Plane-wave PAW r²SCAN+rVV10, at a cutoff of 510 eV, with no spin–orbit coupling, zero-point energy or entropy. The periodic cell has 155 sites and one guest for every 0.82 nm² of the interface, 9.7 Å from its images. Its size is fixed, and its second interface, whose atoms are held, is 15.4 Å away across the Ru. The learned potential PET-MAD proposed forms at the interface from 68 starts. r²SCAN+rVV10 relaxed 6 of those forms, mostly the likeliest to be lowest. The perfect crystal, in a cell of 96 sites, was searched likewise. The starts had the guest both on sites and in holes, and an atom that it replaces goes to the perfect crystal. A guest beside a vacancy wasn't tried, and a large one may lie lower there. Nor was it tried on the sites of the C or inside that, where it may lie lower. Relaxations ran to 0.015 eV/Å, looser than the program's default, on 6 k-points with a Gaussian smearing of 0.25 eV. Each energy is a single point on 31 k-points, at a smearing of 0.15 eV, with a search for lower electronic states, extrapolated to no smearing. In those the program solves a few k-points and interpolates to the rest, which isn't its default, and the search's trials take a coarser mesh. The other cells' meshes are about as dense. The other methods are such single points on r²SCAN+rVV10's lowest structures, scaled to their own volume of Ru: rev-vdW-DF2 (480 eV, lengths × 1.0054) and RPBE+D4 (480 eV, lengths × 1.0022). Neighbours are an element's atoms up to 1.25 times as far as its nearest. A segregation energy is a form's energy less that of the guest's lowest form in the perfect crystal, so a negative one means that the interface binds it. Whether the guest would dissolve or precipitate isn't tested.", "known_errors": "In our tests on 6 cases at interfaces, twice the area moved the lowest segregation energy by 0.04 eV on average (8% of the mean size, and at most 0.11 eV), and the change in the work of separation by 0.07 eV on average (8% of the mean size, and at most 0.18 eV). Harder searches on other potentials found a form over 0.05 eV lower, in the bulk or at the interface, in none of 20 random cases, and on the faces in 4 of 20. None of those tests had a compound wire or SiO2. ", "lab_check": "Too few measurements could be compared to pass or fail our segregation energies at interfaces. Against the only one, a loosely measured enthalpy at Al's interface with Al₂O₃, r²SCAN bound the guest too weakly, by 57% of the measured size.", "clean_interface": {"method": "r²SCAN+rVV10", "surface_cells_of_wire_and_partner": [13, 16], "angle_between_their_shortest_lattice_vectors_deg": 13.9, "wire_strain_percent": 0, "partner_principal_strains_percent": [-1.0, -1.0], "wire_thickness_A": 15.4, "partner_thickness_A": 6.3, "wire_atoms_in_a_full_layer": 13, "wire_atoms_added_at_the_interface": 0, "wires_outer_layers": [{"atoms": 13, "spacing_from_the_partners_first_layer_A": 2.46}], "pairs_across_the_interface": {"Ru-C": {"shortest_A": 2.22, "within_2.66_A": {"pairs_per_nm2": 19.5, "mean_A": 2.38}}}, "work_of_separation_J_m2": 0.72, "work_of_parting_one_layer_within_the_wire_J_m2": 6.76, "found_by": "learned potentials' searches over translations and the number of the wire's atoms, with the lowest forms relaxed in r²SCAN+rVV10. The orientation and termination were chosen, and the interface was kept sharp."}, "doubts": ["Some of these results are doubtful; see the notes after them."], "in_the_perfect_crystal": [{"form": "interstitial", "r²SCAN+rVV10": {"nearest_site_of_the_clean_cell_A": 1.88, "guest_to_neighbours_A": {"Ru": [2.0, 2.0, 2.0, 2.0, 2.0, 2.0]}, "guest_Voronoi_volume_A3": 8.0, "largest_move_of_the_host_A": 0.12, "guest_Bader_charge_e": -1.13, "guest_Hirshfeld_moment_muB": 0.0}, "rev-vdW-DF2": {"guest_Hirshfeld_moment_muB": 0.0}, "RPBE+D4": {"guest_Hirshfeld_moment_muB": 0.0}}, {"form": "interstitial", "r²SCAN+rVV10": {"nearest_site_of_the_clean_cell_A": 1.5, "guest_to_neighbours_A": {"Ru": [1.83, 1.87, 1.87, 1.87]}, "guest_Voronoi_volume_A3": 9.4, "largest_move_of_the_host_A": 0.33, "guest_Bader_charge_e": -0.99, "guest_Hirshfeld_moment_muB": 0.0, "above_the_lowest_eV": 0.25}}], "at_the_interface": [{"form": "interstitial, 0.4 Å from the plane", "such_places_per_nm2": 3.66, "r²SCAN+rVV10": {"nearest_site_of_the_clean_cell_A": 1.71, "guest_to_neighbours_A": {"Ru": [1.86, 1.86, 1.88], "C": [2.32, 2.56, 2.65, 2.66]}, "guest_Voronoi_volume_A3": 10.3, "largest_move_of_the_host_A": 0.44, "guest_Bader_charge_e": -0.92, "guest_Hirshfeld_moment_muB": 0.0, "segregation_energy_eV": -1.83}, "rev-vdW-DF2": {"guest_Hirshfeld_moment_muB": 0.0}, "RPBE+D4": {"guest_Hirshfeld_moment_muB": 0.0}}, {"form": "interstitial, 0.5 Å from the plane", "such_places_per_nm2": 1.22, "r²SCAN+rVV10": {"nearest_site_of_the_clean_cell_A": 1.71, "guest_to_neighbours_A": {"Ru": [1.86, 1.86, 1.86], "C": [2.37, 2.66, 2.66, 2.66]}, "guest_Voronoi_volume_A3": 10.4, "largest_move_of_the_host_A": 0.18, "guest_Bader_charge_e": -0.91, "guest_Hirshfeld_moment_muB": 0.0, "segregation_energy_eV": -1.34}}, {"form": "in place of Ru, 2.1 Å from the plane (the tightest site)", "such_places_per_nm2": 1.22, "r²SCAN+rVV10": {"site_without_the_guest": {"neighbours": "4 C at a mean 2.60 Å and 9 Ru at a mean 2.65 Å", "Voronoi_volume_A3": 12.8}, "guest_off_that_site_A": 0.84, "guest_to_neighbours_A": {"Ru": [1.96, 1.96, 1.96]}, "guest_Voronoi_volume_A3": 12.4, "largest_move_of_the_host_A": 0.09, "guest_Bader_charge_e": -0.93, "guest_Hirshfeld_moment_muB": 0.0, "segregation_energy_eV": -0.29}}], "lowest_form": {"segregation_energy_eV": {"r²SCAN+rVV10": -1.83, "rev-vdW-DF2": -1.75, "RPBE+D4": -1.92}, "agreement": "The methods agree on the sign. In r²SCAN+rVV10, rev-vdW-DF2 and RPBE+D4 the interface binds the guest. They span 0.17 eV, or 9% of the largest."}, "cohesion": {"method": "The cell is parted between its two materials by 13 Å of vacuum, with a dipole correction, and relaxed. The change in the work of separation is the guest's energy on the faces less that in its lowest form at the interface (Rice and Wang's measure), so a positive one strengthens it and a negative one embrittles it. This is ideal brittle parting, with no plasticity, and it matters only as far as the guest gathers there. r²SCAN+rVV10 relaxed 4 of the potential's forms on the faces. The two materials stay joined at the cell's second interface.", "lab_check": "This sort missed its lab check, of the sign of a guest's effect on adhesion. With the guest in the lowest form that counted on either face, r²SCAN (in some cases r²SCAN+rVV10) had the right sign in 12 of 13 cases where it lowers a measured adhesion, and in 6 of 11 where it raises one (3 of 11 before we found values on oxides' faces unsound, and stopped counting them). With the guest kept on the wire's face those were 9 of 13 and 9 of 11. Most of the measurements are loose, and a bare face can be far more reactive than a real one.", "doubts": ["Some of these results are doubtful; see the notes after them."], "with_the_guest_on_the_face_of_the_wire": {"form": "added, 1.1 Å beyond the outermost plane of the face of Ru", "r²SCAN+rVV10": {"guest_to_neighbours_A": {"Ru": [1.91, 1.91, 1.91]}, "largest_move_of_the_host_A": 0.11, "guest_Bader_charge_e": -0.92, "guest_Hirshfeld_moment_muB": 0.0, "change_in_work_function_eV": 0.09, "segregation_energy_eV": -3.13}, "rev-vdW-DF2": {"guest_Hirshfeld_moment_muB": 0.0}, "RPBE+D4": {"guest_Hirshfeld_moment_muB": 0.0}, "change_in_work_of_separation_eV_per_guest": {"r²SCAN+rVV10": -1.3, "rev-vdW-DF2": -1.18, "RPBE+D4": -0.96}, "at_this_coverage": {"r²SCAN+rVV10": {"J_m2": -0.25, "percent_of_the_clean_work": -35.3}}, "agreement": "The methods agree on the sign. In r²SCAN+rVV10, rev-vdW-DF2 and RPBE+D4 it lowers the work of separation of the interface. They span 0.34 eV, or 26% of the largest."}, "with_the_guest_on_the_face_of_the_other_material": {"form": "added, 1.7 Å beyond the outermost plane of the face of C", "r²SCAN+rVV10": {"guest_to_neighbours_A": {"C": [1.43, 1.44]}, "largest_move_of_the_host_A": 0.5, "guest_Bader_charge_e": -0.65, "guest_Hirshfeld_moment_muB": 0.6, "change_in_work_function_eV": 0.82, "segregation_energy_eV": 2.67}, "rev-vdW-DF2": {"guest_Hirshfeld_moment_muB": 0.45}, "RPBE+D4": {"guest_Hirshfeld_moment_muB": 0.47}, "change_in_work_of_separation_eV_per_guest": {"r²SCAN+rVV10": 4.5, "rev-vdW-DF2": 4.4, "RPBE+D4": 4.7}, "at_this_coverage": {"r²SCAN+rVV10": {"J_m2": 0.88, "percent_of_the_clean_work": 122.3}}, "agreement": "The methods agree on the sign. In r²SCAN+rVV10, rev-vdW-DF2 and RPBE+D4 it raises the work of this parting, which isn't the easiest. They span 0.30 eV, or 6% of the largest."}, "notes_on_the_results": {"doubts": ["In r²SCAN+rVV10, on the faces, the final single point has forces of up to 0.52 eV/Å, so the form may lie somewhat lower."]}}, "structure": {"about": "The lowest form at the interface, relaxed in r²SCAN+rVV10, in Å, from the guest outwards. The interface is normal to z.", "cell": [[9.439, 2.335, 0.0], [-6.742, 7.006, 0.0], [-5.394, 1.557, 21.679]], "atoms": "N 0.00 0.00 0.00; Ru 0.02 1.65 -0.86; Ru -1.42 -0.86 -0.85; Ru 1.45 -0.84 -0.84; C 0.04 0.09 2.31; C 0.38 -1.28 2.19; C 1.05 1.07 2.18; C -1.33 0.48 2.26; Ru 0.02 -0.03 -2.90; C -0.63 -2.23 1.94; C 1.71 -1.65 1.91; C 2.38 0.68 1.91; C -2.32 -0.49 2.04; C 0.70 2.42 1.93; C -1.65 1.83 2.02; Ru -2.71 1.57 -0.83; Ru 2.78 1.55 -0.82; C -1.97 -1.85 1.88; Ru 0.01 -3.19 -0.82; C 2.71 -0.68 1.81; C -0.65 2.80 1.87; C -0.30 -3.56 1.52; Ru -2.68 -0.02 -2.87; Ru -1.35 2.32 -2.87; Ru 1.39 2.31 -2.88; Ru -1.32 -2.39 -2.86; C 2.05 -3.00 1.57; Ru 2.73 -0.01 -2.87; Ru 1.37 -2.38 -2.87; C 3.37 1.63 1.53; C -3.66 -0.11 1.74; C -2.98 2.20 1.68; C 1.69 3.38 1.54; Ru 1.38 3.84 -0.76; Ru -1.32 3.86 -0.79; Ru -4.02 -0.80 -0.79; Ru -2.67 -3.13 -0.77; Ru 2.70 -3.13 -0.73; Ru 4.05 -0.80 -0.80; C -2.97 -2.81 1.50; C 4.05 -1.06 1.45; C -4.00 1.25 1.63; C -0.98 4.14 1.48; C -4.68 -1.07 1.50; C -3.34 3.58 1.50; C 0.37 -1.03 5.09; Ru 0.02 1.54 -4.99; Ru -1.33 -0.82 -4.99; Ru 1.39 -0.82 -4.99; C 4.42 -2.45 1.45; C 1.38 -0.05 5.07; C -0.98 -0.64 5.16; C 5.09 -0.10 1.46; C 1.05 1.31 5.08; C -1.31 0.73 5.22; C -0.30 1.70 5.16; Ru -4.03 2.32 -2.88; Ru 4.05 -2.36 -2.85; Ru 4.08 2.31 -2.88; Ru 0.02 -4.70 -2.89; C 0.71 -2.39 4.97; Ru -5.36 1.54 -0.85; C -1.99 -1.61 5.08; C 2.73 -0.44 4.99; C -5.35 1.64 1.37; C 2.06 2.29 4.97; Ru -2.68 1.53 -5.02; C -2.66 1.12 5.16; Ru 2.73 1.53 -5.02; Ru 0.03 -3.15 -5.02; C -0.30 -3.36 4.92; C -0.64 3.06 5.09; C -1.65 -2.97 4.97; C 2.06 -2.77 4.96; C 3.07 -1.80 4.98; Ru 5.43 -0.03 -2.85; C -3.34 -1.22 5.07; C 3.75 0.53 4.98; C -3.67 0.15 5.09; C -3.00 2.48 5.08; C 0.37 4.03 4.97; C -1.99 3.45 5.07; Ru 1.37 3.86 -4.99; Ru -4.02 -0.82 -4.99; Ru 4.08 -0.81 -4.99; Ru 2.72 -3.14 -4.99; C -6.39 0.66 1.45; C -5.70 3.03 1.46; C -2.66 -3.95 4.96; C -4.35 -2.19 4.99; C 4.42 -2.19 4.99; C -5.02 0.54 4.97; Ru 0.03 -0.04 -7.12; C 6.77 -1.85 1.44; C -4.35 2.87 4.97; C 5.43 -1.22 4.98; Ru -5.37 1.53 -5.00; C -5.36 1.90 4.92; Ru -1.32 2.30 -7.12; Ru -2.67 -0.04 -7.12; Ru 1.38 2.30 -7.12; Ru -1.32 -2.37 -7.12; Ru 2.73 -0.04 -7.12; Ru 1.38 -2.37 -7.12; Ru 6.77 -2.38 -2.85; C -6.03 -0.44 4.96; Ru 5.42 -3.14 -4.98; Ru -1.31 0.73 8.25; Ru 1.39 0.73 8.26; Ru 0.05 -1.61 8.27; Ru 6.77 -0.82 -4.98; Ru -4.02 2.30 -7.13; Ru 4.08 2.30 -7.13; C -8.05 2.43 1.44; Ru 4.07 -2.37 -7.12; Ru 0.03 -4.71 -7.12; C -6.71 2.29 4.87; Ru 0.04 3.08 8.27; Ru -2.66 -1.61 8.26; Ru 2.74 -1.61 8.27; Ru 5.42 -0.04 -7.12; Ru -2.66 3.07 8.26; Ru -4.02 0.72 8.27; C -7.72 1.31 4.92; Ru 0.03 1.51 -9.24; Ru -1.32 -0.82 -9.24; Ru 1.38 -0.82 -9.24; Ru -2.66 1.52 -9.25; Ru 2.73 1.51 -9.25; Ru 0.03 -3.15 -9.25; Ru -5.37 -1.61 8.27; Ru 5.43 -1.60 8.27; Ru 6.77 -2.37 -7.12; Ru 2.73 -3.15 -9.25; Ru 4.08 -0.82 -9.26; Ru -5.36 3.06 8.27; Ru 0.03 1.51 10.30; Ru -1.31 -0.82 10.30; Ru 1.38 -0.82 10.30; Ru -6.71 0.73 8.27; Ru -2.66 1.51 10.30; Ru -5.36 1.52 -9.25; Ru 5.43 1.51 -9.25; Ru -1.31 3.85 10.30; Ru -4.01 -0.82 10.30; Ru -2.66 -3.16 10.30; Ru 4.08 -0.83 10.31; Ru 5.42 -3.15 -9.25; Ru 6.77 -0.82 -9.25; Ru -5.36 1.51 10.30; Ru -4.01 3.85 10.31; Ru -8.05 3.07 8.27; Ru -6.71 -0.83 10.31; Ru 8.12 -3.16 -9.25; Ru -6.70 3.85 10.30; Ru -8.06 1.51 10.31"}, "notes_on_the_results": {"doubts": ["In RPBE+D4, at the interface, the program questioned a state or an energy (dispersion_reference_change)."]}, "run_times": ["r²SCAN+rVV10 stresses of the perfect crystal, for its lattice, in the DFT code (2 atoms): 25 s on 16 vCPUs (AMD EPYC).", "relaxations with the learned potential PET-MAD, which propose the guest's sites, 3 runs (96 to 155 atoms): 51 to 725 s each on 16 vCPUs (AMD EPYC, Intel Xeon).", "r²SCAN+rVV10 relaxation, 15 runs (96 to 156 atoms): 101 to 1,075 s each on 8 vCPUs (AMD EPYC, Intel Xeon).", "r²SCAN+rVV10 single point, with a search for lower electronic states, in the DFT code, 3 runs (96 to 97 atoms): 1,147 to 1,175 s each on 8 vCPUs (AMD EPYC, Intel Xeon).", "rev-vdW-DF2 stresses of the perfect crystal, for its lattice, in the DFT code (2 atoms): 16 s on 16 vCPUs (AMD EPYC).", "rev-vdW-DF2 single point, with a search for lower electronic states, in the DFT code, 2 runs (96 to 97 atoms): 574 to 592 s each on 8 vCPUs (AMD EPYC).", "RPBE+D4 stresses of the perfect crystal, for its lattice, in the DFT code (2 atoms): 14 s on 16 vCPUs (AMD EPYC).", "RPBE+D4 single point, with a search for lower electronic states, in the DFT code, 2 runs (96 to 97 atoms): 520 to 542 s each on 8 vCPUs (AMD EPYC).", "r²SCAN+rVV10 single point, with a search for lower electronic states, in the DFT code, 2 runs (155 atoms): 855 to 2,260 s each on 16 vCPUs (AMD EPYC, Intel Xeon).", "r²SCAN+rVV10 single point, with a search for lower electronic states, in the DFT code, 5 runs (155 to 156 atoms): 59 to 98 s each on one H200.", "rev-vdW-DF2 single point, with a search for lower electronic states, in the DFT code, 5 runs (155 to 156 atoms): 27 to 43 s each on one H200.", "RPBE+D4 single point, with a search for lower electronic states, in the DFT code, 5 runs (155 to 156 atoms): 25 to 43 s each on one H200.", "r²SCAN+rVV10 relaxation, 5 runs (155 to 156 atoms): 30 to 45 s each on one H200.", "r²SCAN+rVV10 relaxation, 3 runs (156 atoms): 963 to 1,250 s each on 16 vCPUs (AMD EPYC)."]}